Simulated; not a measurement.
{"formula": "Y5Pt", "space_group": "C2/m", "property": "electric field gradients and quadrupole couplings", "method": {"name": "r²SCAN", "program": "dft", "known_error": "These runs use the DFT code's usual PAW data, as the ground state did."}, "notes": ["The gradients are for atoms at rest. Vzz is the tensor's principal value of largest size. A site's number counts its element's sites in the structure's order.", "Spin–orbit coupling is left out, which can move the gradients at and beside Pt. In our tests it moved some heavy elements' by next to nothing, and Bi's in Bi₂Se₃ by over half.", "We haven't compared a gradient at Pt with measurement, so the known error doesn't cover it.", "The gradients are those of the magnetic state, whose order, uneven filling of the orbitals or slight distortion can give a site a gradient or an asymmetry that the structure's symmetry forbids. Where it makes a site's atoms differ, the largest is given.", "The remaining notes are on the crystal's structure and ground state.", "r²SCAN can give a metal moments that are too large, or that the real one lacks, and can choose the wrong order."], "caution": "Some of these results are doubtful; see the notes after them.", "values": {"sites": {"Y1": {"Vzz_1e21_V_per_m2": 5.69, "asymmetry": 0.08}, "Y2": {"Vzz_1e21_V_per_m2": -2.32, "asymmetry": 0.48}, "Y3": {"Vzz_1e21_V_per_m2": 9.08, "asymmetry": 0.01}, "Pt": {"Vzz_1e21_V_per_m2": -16.6, "asymmetry": 0.07, "Vzz_axis": "at 86° to its shortest bond (to Y)"}}}, "structure": {"cell": {"a": 12.259, "b": 3.662, "c": 8.511, "beta": 112.56}, "sites": [["Y", "2a", 0, 0, 0], ["Y", "4i", 0.3311, 0, 0.21], ["Y", "4i", 0.3691, 0, 0.6256], ["Pt", "2c", 0, 0, 0.5]], "relaxed_in": "r²SCAN", "starting_structure": "a calculated one from the Alexandria database"}, "ground_state": {"method": "r²SCAN", "program": "dft", "energy_above_hull_meV_per_atom": 99, "magnetic_order": "ferromagnetic"}, "notes_on_the_results": {"notes": ["By Löwdin's projections in the DFT code, Pt's d orbitals hold 8.99 electrons, and dxy + dx²−y² − (dxz + dyz)/2 − dz² is +0.01, with z along the axis of Vzz. These counts move charge from anions to cations, so they compare only between sites with like neighbours, and to about 0.03 electron. A positive imbalance makes Vzz more positive, but uneven p orbitals, which aren't counted, often outweigh it.", "The gradient at Pt is what is left of large parts that cancel.", "At Y1, Y2 and Y3, a coarser mesh of k-points may change the gradient by up to a quarter, or by 0.04 × 10²¹ V/m² where it is small."]}, "run_times": {"this_property": ["r²SCAN single point with electric field gradients (6 atoms, 2,304 k-points, spin-polarised): 2.6 min on 16 vCPUs (Intel Xeon).", "r²SCAN single point with electric field gradients on a coarser k-mesh as a check (6 atoms, 1,152 k-points, spin-polarised): 2.5 min on 16 vCPUs (Intel Xeon).", "r²SCAN single point (6 atoms, 576 k-points, spin-polarised): 3.7 min on 16 vCPUs (AMD EPYC).", "Together these used 2.4 vCPU-hours."]}}